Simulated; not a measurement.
{"formula": "Sc5MgZr4", "space_group": "P4/mmm", "property": "magnetic moments under pressure", "method": {"name": "r²SCAN, from cells of slightly less and more volume with the shape and atoms relaxed, at 0 K", "program": "dft", "known_error": "In our tests of r²SCAN on three strongly magnetic metals, the net moment's fall with pressure was within 12% of the measured one in two of them, but three times too small in YFe₂, and in 29 crystals whose d ln m/d ln V was 1 or more, another meta-GGA found no magnetic order in half, and typically differed by a factor of two in the rest."}, "caution": "The crystal's structure or ground state is in some doubt; see the notes after the results.", "structure": {"cell": {"a": 3.232, "c": 22.781}, "sites": [["Sc", "1a", 0, 0, 0], ["Sc", "2g", 0, 0, 0.1997], ["Sc", "2g", 0, 0, 0.3986], ["Mg", "1d", 0.5, 0.5, 0.5], ["Zr", "2h", 0.5, 0.5, 0.1007], ["Zr", "2h", 0.5, 0.5, 0.3036]], "relaxed_in": "r²SCAN", "starting_structure": "a calculated one from the Alexandria database"}, "values": {"log_moment_slope_with_log_volume": 6.73, "hydrostatic_bulk_modulus_GPa": 64.1}, "ground_state": {"method": "r²SCAN", "program": "dft", "energy_above_hull_meV_per_atom": 41, "magnetic_order": "antiferromagnetic", "kind_of_order_is_decided_in_this_method": false}, "notes_on_the_results": {"notes": ["With 2% less and more volume (steps of 0.02 in ln V), and the shape and atoms relaxed, in the same magnetic order, the pressure changes by +1.32 and −1.24 GPa, which is a bulk modulus of 64.1 GPa. Each 1% of volume changes a by 0.33% and c by 0.34%.", "The integral of the spin density's size, which is 0.17 μB per atom, changes by −14.01% when squeezed and by +12.93% when stretched, so d ln m/d ln V is 6.73.", "The remaining notes are on the crystal's structure and ground state.", "The magnetic order is undecided, since the lowest states are too close to rank with confidence. DFT often gives a metal weak moments that the real one lacks, so this one's may not be real."]}, "run_times": {"this_property": ["r²SCAN relaxation in a fixed cell, 5 runs (20 atoms, 242 k-points, spin-polarised): from 77 s (1 step) to 2.6 min (3 steps) on 16 vCPUs (AMD EPYC), summing to 9.4 min."]}}